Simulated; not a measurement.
{"formula": "Sr(PF6)F", "space_group": "P-1", "property": "Seebeck coefficient against doping and temperature", "of": {"carriers": "electrons"}, "method": {"name": "Boltzmann equation at a constant relaxation time, on HSE06's bands with spin–orbit coupling, as our own script fitted them to its levels and r²SCAN's", "program": "The DFT code and BoltzTraP2 26.3.1", "known_error": "In our only tests with gaps over 1 eV in r²SCAN, on three oxides and TiCoSb, whose gaps reach 2.2 eV, it fell short of all 14 measured coefficients, typically by a third."}, "notes": ["BoltzTraP2 interpolated the bands from 245 k-points that symmetry leaves distinct, and misses further points near the edges by about 1 meV.", "Each mass is that of one parabolic band with as many electrons and the same conductivity or Seebeck coefficient.", "The values without an axis are for grains of all orientations side by side. In so low a symmetry the axes are the conductivity's principal ones, which are found anew at each doping and temperature.", "While one sign of carrier conducts, the coefficient depends on how the relaxation time changes with energy, and not on its length. The second set of values has scattering in proportion to the density of states, which in doped crystals missed measurements by more, nearly always falling short, and sometimes had the wrong sign.", "The highest power factor is sought among the dopings of 10¹⁷ to 10²¹ per cm³ that give the coefficient the carriers' own sign, and leave the Fermi level within 0.5 eV of the gap.", "Doping only moves the Fermi level in the static crystal's bands, which is crude at 10²¹ per cm³. Phonon drag and polarons are left out, and whether the crystal can be so doped or so heated isn't calculated.", "The remaining notes are on the crystal's structure and ground state.", "The gap of a halide in r²SCAN is typically 25 to 35% too narrow, by our tests."], "caution": "Some of these results are doubtful; see the notes after them.", "structure": {"cell": {"a": 4.607, "b": 7.026, "c": 7.57, "alpha": 104.43, "beta": 85.76, "gamma": 98.12}, "sites": [["Sr", "2i", 0.2377, 0.3163, 0.3312], ["P", "2i", 0.3371, 0.1857, 0.8135], ["F", "2i", 0.1187, -0.0138, 0.8257], ["F", "2i", 0.2, 0.1795, 0.6202], ["F", "2i", 0.0979, 0.319, 0.9214], ["F", "2i", 0.2556, 0.6031, 0.5882], ["F", "2i", 0.441, 0.619, 0.2031], ["F", "2i", 0.5268, 0.8084, 0.9934], ["F", "2i", 0.4216, -0.0483, 0.2928]], "relaxed_in": "r²SCAN", "starting_structure": "a guess, made by putting other elements into another crystal's structure, and relaxing or resizing it with learned potentials"}, "values": {"net_doping_per_cm3": [1e+18, 1e+19, 1e+20, 1e+21], "seebeck_coefficient_microvolt_per_K": {"300 K": [-426, -234, -80, null], "600 K": [-517, -320, -141, null], "900 K": [-569, -372, -185, null]}, "seebeck_coefficient_with_scattering_by_density_of_states_microvolt_per_K": {"300 K": [-377, -190, -55, null], "600 K": [-469, -274, -104, null], "900 K": [-521, -324, -142, null]}, "seebeck_coefficient_by_axis_microvolt_per_K": {"best conducting": {"300 K": [-427, -234, -81, null], "600 K": [-517, -321, -142, null], "900 K": [-570, -373, -186, null]}, "second": {"300 K": [-426, -234, -80, null], "600 K": [-516, -320, -140, null], "900 K": [-569, -372, -184, null]}, "third": {"300 K": [-426, -234, -80, null], "600 K": [-516, -320, -140, null], "900 K": [-568, -371, -184, null]}}, "conductivity_over_relaxation_time_1e18_per_ohm_m_s": {"300 K": [0.047, 0.47, 4.6, null], "600 K": [0.046, 0.46, 4.5, null], "900 K": [0.045, 0.45, 4.4, null]}, "conductivity_over_relaxation_time_by_axis_1e18_per_ohm_m_s": {"best conducting": {"300 K": [0.053, 0.52, 5.2, null], "600 K": [0.052, 0.52, 5.1, null], "900 K": [0.051, 0.51, 5.0, null]}, "second": {"300 K": [0.046, 0.46, 4.5, null], "600 K": [0.045, 0.45, 4.5, null], "900 K": [0.044, 0.44, 4.4, null]}, "third": {"300 K": [0.042, 0.42, 4.1, null], "600 K": [0.041, 0.41, 4.0, null], "900 K": [0.04, 0.4, 3.9, null]}}, "fermi_level_above_the_conduction_band_bottom_eV": {"300 K": [-0.06, 0.0, 0.13, null], "600 K": [-0.18, -0.06, 0.11, null], "900 K": [-0.32, -0.14, 0.08, null]}, "conductivity_mass_in_electron_masses": {"300 K": [0.6, 0.6, 0.61, null], "600 K": [0.61, 0.61, 0.62, null], "900 K": [0.62, 0.62, 0.63, null]}, "seebeck_mass_in_electron_masses": {"300 K": [0.59, 0.6, 0.6, null], "600 K": [0.6, 0.6, 0.6, null], "900 K": [0.6, 0.6, 0.6, null]}, "highest_power_factor_over_relaxation_time_1e10_W_per_m_K2_s": {"300 K": 3.2, "600 K": 9.0, "900 K": 16}, "doping_at_that_power_factor_per_cm3": {"300 K": 4e+19, "600 K": 1e+20, "900 K": 2e+20}, "seebeck_coefficient_at_that_power_factor_microvolt_per_K": {"300 K": -130, "600 K": -136, "900 K": -136}, "gap_of_these_bands_eV": 9.16}, "ground_state": {"method": "r²SCAN", "program": "dft", "energy_above_hull_meV_per_atom": 0, "magnetic_order": "none"}, "notes_on_the_results": {"notes": ["The bands are r²SCAN's, corrected by a fit to HSE06's own levels at 40 k-points. Near the edges the fit misses a point that is left out of it by about 1 meV, on average.", "The bands have a gap of 9.16 eV, against a gap of 7.80 eV in r²SCAN with spin–orbit coupling.", "Within 0.3 eV of their bottom, the conduction bands have minima at Γ (one valley).", "A null Seebeck coefficient at one doping is where the Fermi level would lie over 0.5 eV beyond the gap, which wasn't calculated.", "The remaining notes are on the crystal's structure and ground state.", "The crystal's relaxation moved far from the starting structure."]}, "run_times": {"this_property": ["r²SCAN+SOC single point with band energies, 6 runs (18 atoms, 45 k-points): from 13 s (bands at 7 k-points) to 37 s (bands at 91 k-points) on 16 vCPUs (AMD EPYC), summing to 2.5 min.", "Gaussian-process model of a hybrid's correction to the bands, 3 runs: 1 to 3 s each on 4 vCPUs (Intel Xeon), summing to 5 s.", "HSE06+SOC single point with band energies, 2 runs (18 atoms, 18 k-points, light settings): 72 s (bands at 12 k-points) and 2.1 min (bands at 18 k-points) on 16 vCPUs (AMD EPYC).", "BoltzTraP2, band interpolation and Boltzmann transport (18 atoms, 11 bands, 245 irreducible k-points): 8 s on 4 vCPUs (Intel Xeon).", "BoltzTraP2, band interpolation and search for valleys (18 atoms, 11 bands, 245 irreducible k-points): 4 s on 4 vCPUs (Intel Xeon).", "Together these used 93 vCPU-minutes."]}}